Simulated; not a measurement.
{"formula": "NiCu12Zn3", "space_group": "P4/mmm", "property": "relaxed structure and formation energy", "method": {"name": "r²SCAN", "program": "dft", "known_error": "On alloys and other crystals with few anions or none in our tests, it missed measured formation enthalpies by 0.05 eV per atom and volumes by 1.5% on average. Its competing phases and elements may have used any of our builds. Put on one zero, their energies agreed within 0.13 meV per atom in nine of ten, but about one magnetic run in fifty ended in another state."}, "notes": ["A learned potential took the relaxation's first steps, and DFT finished it. No distortion of lower symmetry was looked for, except any that an order of spins or orbitals brings, so the crystal may be unstable against one.", "The hull is built from a list of measured and predicted phases of these elements, in the same method. Most of those were relaxed by a learned potential and then loosely by DFT, which in a few left the potential's cell as it was.", "In our tests the cohesive energies of 22 transition metals missed by 0.4 eV per atom on average, and a compound carries its elements' errors in proportion.", "The states at the Fermi level are averaged over about 0.1 eV.", "A label such as Cu1 counts that element's sites, in the structure's order.", "The formation energy is relative to ferromagnetic fcc Ni, fcc Cu and hcp Zn.", "Our list of phases has no other structure of this formula, so none was compared."], "values": {"formation_energy_eV_per_atom": -0.049, "energy_above_hull_meV_per_atom": 20, "cohesive_energy_eV_per_atom": 3.54, "band_gap_eV": 0.0, "states_at_fermi_level_per_eV_per_atom": 0.33, "unenhanced_sommerfeld_coefficient_mJ_per_K2_per_mol_of_atoms": 0.77, "density_g_per_cm3": 9.02, "volume_Å3_per_atom": 11.71, "magnetic_order": "none", "dimensions_of_bonding": 3, "is_polar": false, "nearest_neighbours_Å": {"Cu–Cu": 2.5, "Ni–Cu": 2.5, "Cu–Zn": 2.55}, "neighbours": {"Ni": "12 Cu (8 at 2.50 and 4 at 2.55 Å) [cuboctahedron]", "Cu1": "8 Cu at 2.50 Å and 4 Ni at 2.55 Å [cuboctahedron]", "Cu2, Cu3 and Cu5": "4 Zn at 2.55 to 2.58 Å and 8 Cu at 2.55 to 2.57 Å [cuboctahedron]", "Cu4": "2 Ni at 2.50 Å, 8 Cu (2 at 2.50, 4 at 2.55 and 2 at 2.57 Å) and 2 Zn at 2.55 Å [cuboctahedron]", "Zn1 and Zn2": "12 Cu at 2.55 to 2.58 Å [cuboctahedron]"}, "shortest_distances_of_other_pairs_Å": {"Ni–Zn": 3.54, "Ni–Ni": 3.6, "Zn–Zn": 3.6}, "lowest_mixture_of_other_formulas": [{"formula": "Cu3Zn", "space_group": "Pm-3m", "share_of_atoms": 0.5, "formation_energy_eV_per_atom": -0.076, "structure_is_by_analogy": true}, {"formula": "Cu", "share_of_atoms": 0.375}, {"formula": "NiZn", "space_group": "P4/mmm", "share_of_atoms": 0.125, "formation_energy_eV_per_atom": -0.254, "structure_is_from": "the Materials Project"}], "energy_above_that_mixture_meV_per_atom": 20}, "structure": {"cell": {"a": 3.605, "c": 14.414}, "sites": [["Ni", "1a", 0, 0, 0], ["Cu", "1c", 0.5, 0.5, 0], ["Cu", "1d", 0.5, 0.5, 0.5], ["Cu", "2h", 0.5, 0.5, 0.247], ["Cu", "4i", 0, 0.5, 0.1201], ["Cu", "4i", 0, 0.5, 0.373], ["Zn", "1b", 0, 0, 0.5], ["Zn", "2g", 0, 0, 0.2453]], "relaxed_in": "r²SCAN", "before_relaxation": {"source": "a calculated one from the Alexandria database", "space_group": "P4/mmm", "cell": {"a": 3.664, "c": 14.551}, "sites": [["Ni", "1a", 0, 0, 0], ["Cu", "1c", 0.5, 0.5, 0], ["Cu", "1d", 0.5, 0.5, 0.5], ["Cu", "2h", 0.5, 0.5, 0.2463], ["Cu", "4i", 0, 0.5, 0.1198], ["Cu", "4i", 0, 0.5, 0.3726], ["Zn", "1b", 0, 0, 0.5], ["Zn", "2g", 0, 0, 0.245]]}}, "notes_on_the_results": {"notes": ["The relaxed crystal is itself among the listed phases, one from Alexandria.", "No lower state came from starting with parallel or opposed spins."]}, "run_times": {"relaxation_and_ground_state": ["The learned potential PET-OMat, first guess at the structure, which DFT may not use (16 atoms): 11 s on 4 vCPUs (AMD EPYC).", "r²SCAN single point, 7 runs (16 atoms): from 10 s (196 k-points, light settings) to 21 s (196 k-points, spin-polarised, light settings) on 4 vCPUs (AMD EPYC), summing to 1.7 min.", "r²SCAN single point, 5 runs: from 13 s (16 atoms, 1,176 k-points) to 31 s (32 atoms, 128 k-points, spin-polarised, light settings) on 16 vCPUs (AMD EPYC), summing to 86 s.", "r²SCAN relaxation, 2 runs (16 atoms): 12 s (200 k-points, 7 steps) and 22 s (1,176 k-points, 4 steps) on 16 vCPUs (AMD EPYC).", "r²SCAN single point with band energies (16 atoms, 256 k-points, bands at 141 k-points): 16 s on 16 vCPUs (AMD EPYC).", "Together these used 44 vCPU-minutes."]}}